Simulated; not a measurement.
{"formula": "TiRh", "space_group": "P4/mmm", "property": "surface energy and work function", "of": {"face": "(0 0 1)", "terminations": ["Rh, with Ti at 1.70 Å beneath it as cut", "Ti, with Rh at 1.70 Å beneath it as cut"]}, "method": {"name": "r²SCAN on a slab", "program": "dft", "known_error": "In our r²SCAN tests on four faces of Fe and Ni, work functions were 0.25 to 1.0 eV too low, and Fe's mean surface energy matched measurement; other magnets' are untested."}, "notes": ["The slab was started in the crystal's magnetic order, and no other was tried at the face.", "The surface stress is rough: in our test on one face of a metal, it went from 0.8 to 1.9 N/m with the mesh and the thickness.", "The cut breaks 46.1 Ti–Rh (2.69 Å) and 11.5 Ti–Ti (3.40 Å) bonds per nm², for the two new faces together.", "The slab's two sides differ, so its energy and stress are their means, and any pair of numbers is in the order of the terminations.", "The slab is bare and stoichiometric. A learned potential (PET-OMat) chose its cut and starting positions, from which r²SCAN relaxed it, with its middle held. A reconstruction may have been missed, and no other thickness was tried.", "The remaining notes are on the crystal's structure and ground state.", "A real form can lie above another if it is made at high pressure or temperature. DFT can also misrank two forms, as r²SCAN puts rutile above anatase, and hcp Co above bcc."], "caution": "Some of these results are doubtful; see the notes after them.", "values": {"mean_surface_energy_J_per_m2": 2.3, "work_function_eV": [4.46, 3.71], "mean_tensile_surface_stress_averaged_over_directions_N_per_m": 0.4, "outer_atoms_move_out_from_slab_middle_A": [{"Rh": -0.23}, {"Ti": -0.06}]}, "structure": {"cell": {"a": 2.945, "c": 3.395}, "sites": [["Ti", "1a", 0, 0, 0], ["Rh", "1d", 0.5, 0.5, 0.5]], "relaxed_in": "r²SCAN", "starting_structure": "a calculated one from the Materials Project", "slab": {"atoms": 8, "thickness_A": 13.6, "surface_cell": {"a": 2.94, "b": 2.94, "gamma": 90.0}}}, "ground_state": {"method": "r²SCAN", "program": "dft", "energy_above_hull_meV_per_atom": 24, "magnetic_order": "antiferromagnetic", "kind_of_order_is_decided_in_this_method": false}, "notes_on_the_results": {"notes": ["The final run, on a finer mesh than the relaxation's, leaves forces of up to 0.09 eV/Å, so the moves are rough.", "Another cut of this face gives 2.53 J/m².", "Another cut of this face gives 2.4 J/m².", "The remaining notes are on the crystal's structure and ground state.", "The crystal lies 24 meV per atom above another structure of this formula, one built by analogy with a form of ZrRh, in space group Cmcm.", "The magnetic order is undecided, since the lowest states are too close to rank with confidence. DFT often gives a metal weak moments that the real one lacks, so this one's may not be real."]}, "run_times": {"this_property": ["The learned potential PET-OMat, first guess at the structure, which DFT may not use (4 atoms): 12 s on 4 vCPUs (Intel Xeon).", "The learned potential PET-OMat, screening and relaxations of candidate slabs, 3 runs (at most 96 atoms): from 22 s (1 face) to 78 s (12 faces) on 16 vCPUs (Intel Xeon), summing to 2.1 min.", "r²SCAN relaxation in a fixed cell, 7 runs (spin-polarised, cell with vacuum): from 94 s (8 atoms, 169 k-points, 5 steps) to 5.2 min (16 atoms, 78 k-points, 4 steps) on 16 vCPUs, summing to 20 min.", "r²SCAN relaxation in a fixed cell (32 atoms, 39 k-points, spin-polarised, cell with vacuum, 9 steps): 67 min on 32 vCPUs (Intel Xeon).", "r²SCAN single point, 6 runs: from 29 s (20 atoms, 133 k-points, cell with vacuum) to 3.2 min (32 atoms, 76 k-points, spin-polarised, cell with vacuum) on 16 vCPUs, summing to 7.4 min.", "r²SCAN single point, 7 runs: from 14 s (8 atoms, 1,690 k-points) to 1.9 min (8 atoms, 361 k-points, spin-polarised, cell with vacuum) on 4 vCPUs (AMD EPYC), summing to 5.9 min.", "r²SCAN relaxation in a fixed cell, with its SCF unconverged (32 atoms, 39 k-points, spin-polarised, cell with vacuum, 2 steps): 12 min on 16 vCPUs (AMD EPYC).", "Together these used 47 vCPU-hours.", "These runs were for 6 cuts of its faces together."]}}